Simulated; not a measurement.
{"formula": "K4GeSe4", "space_group": "P-43n", "property": "point defect", "of": {"defect": "N on Se's site", "site": ["Se", "8e", 0.3969, 0.3969, 0.3969]}, "method": {"name": "HSE06 supercell at one k-point, with the atoms held where r²SCAN+rVV10 left them after a search in PBEsol, and corrected for its size", "program": "VASP 6.6.1, with our DFT code for the band gap and the permittivities, and pydefect 0.10.1 for the correction"}, "notes": ["Only the nearest neighbours are listed, so longer bonds may be left out.", "The remaining notes are on the crystal's structure and ground state.", "The gap in r²SCAN+rVV10 is typically 20 to 30% too narrow, by our tests."], "caution": "Some of these results are doubtful; see the notes after them.", "values": {"host_band_gap_eV": 3.23, "stable_charges": [2, 1, 0, -1], "transition_levels": [{"charges": "+2/+1", "above_valence_band_eV": 0.05, "below_conduction_band_eV": 3.18}, {"charges": "+1/0", "above_valence_band_eV": 1.0, "below_conduction_band_eV": 2.24}, {"charges": "0/-1", "above_valence_band_eV": 2.02, "below_conduction_band_eV": 1.21}]}, "structure": {"cell": {"a": 13.19}, "sites": [["K", "8e", 0.1498, 0.1498, 0.1498], ["K", "24i", 0.089, 0.3507, 0.8677], ["Ge", "2a", 0, 0, 0], ["Ge", "6c", 0.25, 0.5, 0], ["Se", "8e", 0.3969, 0.3969, 0.3969], ["Se", "24i", 0.0984, 0.3472, 0.614]], "relaxed_in": "r²SCAN+rVV10", "starting_structure": "a calculated one from the Materials Project"}, "ground_state": {"method": "r²SCAN+rVV10", "program": "our DFT code", "energy_above_hull_meV_per_atom": 0, "magnetic_order": "none"}, "notes_on_the_results": {"notes": ["Charges from +3 to −1 were calculated, in a supercell of 72 atoms whose images lie 13.2 Å apart. There, at one mean-value k-point, away from Γ, VASP relaxed 18 defect structures with PBEsol, and then, with r²SCAN+rVV10, the best at each charge that the defect held. A relaxation stops, often at its first step in the second functional, once it is predicted to gain under 4 meV more in the first or 8 meV in the second, and that gain is counted. One that runs out of steps may have up to 50 meV left. The size correction (after Kumagai and Oba) uses a static permittivity of 6.6. Of two sites it is on the one that is lowest at a charge of −1, by 0.02 eV in PBEsol. Its other charges were started only there, and on another site its levels may differ.", "VASP then ran HSE06 on four of the defect's structures and on the perfect cell, with the atoms held. Those are the states that were stable in r²SCAN or might become so, and the hybrid hasn't tested any other charge. The valence-band top is the perfect cell's highest level, moved by r²SCAN's step from its k-point to the true top, and the gap of 3.2 eV is HSE06's by our DFT code.", "As the Fermi level rises through the gap, the defect's charge goes from +2 to +1, then 0, then −1. (+2/+1) lies 0.05 eV above the valence-band top and 3.18 eV below the conduction-band bottom. (+1/0) lies 1.00 eV above the valence-band top and 2.24 eV below the conduction-band bottom. (0/−1) lies 2.02 eV above the valence-band top and 1.21 eV below the conduction-band bottom.", "Counting from the valence-band top, the study from r²SCAN+rVV10's energies, in the same gap, has (+1/0) at 0.78 eV; (0/−1) at 1.89 eV.", "At a charge of −1, it has 1 Ge at 1.76 Å and 3 K at 2.78 Å, where Se had 1 Ge at 2.36 Å and 3 K at 3.29 Å. At a charge of 0, with one unpaired electron and 82% of the atoms' spin on one N, it has 1 Ge at 1.83 Å and 3 K at 2.94 to 3.10 Å, where Se had 1 Ge at 2.36 Å and 3 K at 3.29 Å, and lies 0.3 Å off the site. At a charge of +1, it has 1 Ge at 1.83 Å, 1 Se at 2.03 Å and 1 K at 2.98 Å, where Se had 1 Ge at 2.36 Å and 3 K at 3.29 Å (of which 2 K are now 4.61 to 4.80 Å away), and lies 1.7 Å off the site. At a charge of +2, with one unpaired electron and 93% of the atoms' spin on one N and one Se, it has 1 Ge at 1.89 Å, 1 Se at 1.89 Å and 1 K at 3.24 Å, where Se had 1 Ge at 2.36 Å and 3 K at 3.29 Å (of which 2 K are now 4.79 to 4.99 Å away), and lies 1.8 Å off the site.", "That near the valence-band top, and at so high a charge, (+2/+1) may not lie in the gap at all, given the error of the correction for the cell's size.", "In the study in r²SCAN, the last hole at a charge of +2 is bound hardly more deeply, if at all, than one that traps itself in the perfect crystal, which gains 0.50 eV with its self-interaction avoided. So it may belong or pass to the host, and that charge may not be stable. HSE06 often makes so wide a gap too narrow, by a few tenths of an eV or, in the widest, by over 2 eV, so levels may lie further from one edge or both than is given, and one just inside the true gap may be missed."], "on_the_method": {"known_error": "Only two deep acceptors' levels were checked, which were 0.06 and 0.13 eV deeper than measured."}}, "run_times": {"this_property": ["Our DFT code, r²SCAN single point (72 atoms, 4 k-points): 59 s on 4 vCPUs (Intel Xeon).", "Our DFT code, r²SCAN single point (72 atoms, 3×3×3 k-mesh): 55 s on 16 vCPUs (Intel Xeon).", "Our DFT code, r²SCAN single point with band energies, 4 runs (72 atoms): from 40 s (4 k-points, bands at 7 k-points) to 63 s (4 k-points, bands at 6 k-points) on 16 vCPUs (Intel Xeon), summing to 3.5 min.", "Our DFT code, HSE06 single point with band energies (72 atoms, 4 k-points, bands at 1 k-point): 46 min on 32 vCPUs (Intel Xeon).", "Our DFT code, r²SCAN DFPT Γ-point phonons, permittivity and Born charges with their ground state (72 atoms, 2×2×2 k-mesh, 4×4×4 k-mesh for the field's response in a reduced basis): 2.3 h on 32 vCPUs (Intel Xeon).", "pydefect, finite-size charge corrections, 22 runs: 2 to 4 s each on 4 vCPUs, summing to 67 s.", "Its runs, timed or not, include those on the perfect crystal, and the semilocal search for the defect's structures."]}}